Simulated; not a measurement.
{"formula": "Mn(NO3)2", "space_group": "Pa-3", "property": "phonon spectrum", "method": {"name": "harmonic phonons by finite displacements in r²SCAN+U", "program": "The DFT code for the forces and phonopy 4.13 for the interpolation, with our own scripts for the force constants and sums", "known_error": "In our tests of r²SCAN on magnetic insulators, mostly with a U, the highest optical frequency at Γ, without any longitudinal shift, was typically 1% from the measured one and at worst 35% (17 crystals), and the entropy, which lacks the spins' part, up to 22% too low (4)."}, "notes": ["The force constants are from frozen waves at 8 distinct wavevectors, on a superlattice that is at least 15 Å across.", "Its magnetic state has less symmetry than its space group, as has any distortion that comes with it, which can split modes, and where it makes two kinds of one named point, the softer is listed.", "The LO–TO splitting is from Born charges and ε∞ found by perturbation theory with PBEsol+U, on the crystal as relaxed in PBEsol+U, with a U of 3.9 eV on Mn, so the longitudinal modes and the highest frequency are less sure than the rest.", "The sums over the modes are given whether or not the crystal survives to each temperature, and leave out anharmonicity, thermal expansion and the spins' part.", "An instability between the calculated wavevectors could be missed, as could a weak one to a uniform strain.", "The Debye temperature is that of a Debye spectrum with the same mean frequency, and can lie far from the usual one, which rests on the sound waves.", "The dispersion's lines are in the reciprocal axes of the conventional cell, and run from Γ up to the wave that doubles the primitive cell. A point with * is interpolated, which is least sure for the lowest branches, and can make a real mode imaginary. At ζ = 0 the longitudinal modes have their shift for that direction. The moments make some equivalent directions unlike. Each line is only one of those, and its indices don't say which. Only the lowest and the highest modes are listed, and … stands for the rest.", "The remaining notes are on the crystal's structure and ground state.", "In our tests on oxides of divalent Mn or Ni, the gap in r²SCAN with a U was mostly too narrow, by up to 1.8 eV.", "r²SCAN+U can choose the wrong magnetic order, or give one to a crystal that really has none."], "caution": "The crystal's structure or ground state is in some doubt; see the notes after the results.", "structure": {"cell": {"a": 7.664}, "sites": [["Mn", "4a", 0, 0, 0], ["N", "8c", 0.3268, 0.3268, 0.3268], ["O", "24d", 0.0534, 0.7168, 0.3172]], "relaxed_in": "r²SCAN+U (U = 1.7 eV on Mn)", "starting_structure": "a measured one from the Crystallography Open Database"}, "values": {"has_imaginary_modes": false, "highest_frequency_cm-1": 1481, "optical_frequencies_at_gamma_cm-1": [56, 56, 57, 57, 57, 83, 92, 106, 106, 106, 115, 115, 115, 128, 128, 128, 133, 133, 133, 134, 134, 134, 134, 134, 135, 140, 140, 141, 144, 144, 166, 166, 166, 174, 174, 174, 185, 186, 204, 204, 205, 207, 207, 208, 208, 208, 227, 227, 227, 237, 242, 242, 242, 278, 278, 278, 294, 747, 747, 749, 749, 750, 750, 750, 751, 751, 751, 754, 754, 754, 757, 758, 758, 798, 798, 798, 800, 800, 800, 800, 800, 1101, 1101, 1101, 1102, 1102, 1102, 1109, 1109, 1374, 1374, 1379, 1380, 1380, 1411, 1411, 1411, 1427, 1427, 1442, 1442, 1442, 1470, 1470, 1470], "frequencies_at_zone_boundary_cm-1": {"R": [37, 37, 37, 37, 44, 44, 44, 44, 105, 105, 105, 105, 116, 116, 116, 116, 131, 131, 131, 131, 137, 137, 137, 137, 137, 137, 137, 137, 145, 145, 145, 145, 147, 147, 147, 147, 167, 167, 167, 167, 201, 201, 201, 201, 205, 205, 205, 205, 231, 231, 231, 231, 238, 238, 238, 238, 285, 285, 285, 285, 748, 748, 748, 748, 751, 751, 751, 751, 753, 753, 753, 753, 756, 756, 756, 756, 799, 799, 799, 799, 800, 800, 800, 800, 1103, 1103, 1103, 1103, 1104, 1104, 1104, 1104, 1397, 1397, 1397, 1397, 1397, 1397, 1397, 1397, 1434, 1434, 1434, 1434, 1477, 1477, 1477, 1477], "M": [38, 38, 38, 38, 74, 74, 74, 74, 91, 91, 91, 91, 107, 107, 107, 107, 122, 122, 122, 122, 133, 133, 133, 133, 143, 143, 143, 143, 150, 150, 150, 150, 156, 156, 156, 156, 171, 171, 171, 171, 186, 186, 186, 186, 217, 217, 217, 217, 233, 233, 233, 233, 248, 248, 248, 248, 276, 276, 276, 276, 748, 748, 748, 748, 751, 751, 751, 751, 752, 752, 752, 752, 757, 757, 757, 757, 799, 799, 799, 799, 800, 800, 800, 800, 1102, 1102, 1102, 1102, 1105, 1105, 1105, 1105, 1389, 1389, 1389, 1389, 1405, 1405, 1405, 1405, 1430, 1430, 1430, 1430, 1478, 1478, 1478, 1478], "X": [44, 44, 49, 49, 69, 69, 76, 76, 87, 87, 97, 97, 98, 98, 106, 106, 110, 110, 128, 128, 129, 129, 133, 133, 141, 141, 144, 144, 147, 147, 149, 149, 156, 156, 162, 162, 166, 166, 177, 177, 197, 197, 198, 198, 207, 207, 225, 225, 227, 227, 233, 233, 242, 242, 257, 257, 272, 272, 280, 280, 748, 748, 749, 749, 749, 749, 750, 750, 753, 753, 754, 754, 756, 756, 757, 757, 798, 798, 799, 799, 800, 800, 801, 801, 1101, 1101, 1101, 1101, 1106, 1106, 1106, 1106, 1376, 1376, 1393, 1393, 1398, 1398, 1416, 1416, 1429, 1429, 1438, 1438, 1473, 1473, 1478, 1478]}, "dispersion_cm-1": {"(ζ, 0, 0)": {"ζ = 0": [0, 0, 0, 56, 56, 57, 57, 60, 83, 92, 106, 106, 106, 115, 115, 117, 128, 128, "…", 1440, 1442, 1442, 1470, 1470, 1470, 1470], "ζ = 1/4*": [26, 27, 41, 54, 59, 62, 62, 64, 89, 94, 100, 102, 103, 105, 109, 117, "…", 1440, 1471, 1472, 1475, 1475], "ζ = 1/2": [44, 44, 49, 49, 69, 69, 76, 76, 87, 87, 97, 97, 98, 98, 106, 106, 110, 110, 127, 127, 129, 129, 133, 133, 141, 141, 144, 144, 147, 147, "…", 1416, 1416, 1429, 1429, 1438, 1438, 1473, 1473, 1478, 1478]}, "(ζ, ζ, 0)": {"ζ = 0": [0, 0, 0, 56, 56, 57, 57, 60, 83, 92, 106, 106, 106, 115, 115, 117, 128, 128, "…", 1440, 1442, 1442, 1470, 1470, 1470, 1470], "ζ = 1/4*": [22, 36, 51, 54, 58, 60, 72, 73, 89, 91, 96, 97, 101, 104, 113, "…", 1438, 1469, 1474, 1478, 1479], "ζ = 1/2": [38, 38, 38, 38, 74, 74, 74, 74, 91, 91, 91, 91, 107, 107, 107, 107, 122, 122, 122, 122, 133, 133, 133, 133, 143, 143, 143, 143, 150, 150, 150, 150, 156, 156, 156, 156, 171, 171, 171, 171, 186, 186, 186, 186, 217, 217, 217, 217, 233, 233, 233, 233, 248, 248, 248, 248, 276, 276, 276, 276, "…", 1105, 1105, 1105, 1105, 1389, 1389, 1389, 1389, 1405, 1405, 1405, 1405, 1430, 1430, 1430, 1430, 1478, 1478, 1478, 1478]}, "(ζ, ζ, ζ)": {"ζ = 0": [0, 0, 0, 56, 56, 57, 57, 60, 83, 92, 106, 106, 106, 115, 115, 117, 128, 128, "…", 1440, 1442, 1442, 1470, 1470, 1470, 1470], "ζ = 1/4*": [29, 30, 48, 51, 51, 72, 73, 73, 89, 94, 95, 98, 102, 110, 110, "…", 1435, 1436, 1436, 1470, 1476, 1476, 1481], "ζ = 1/2": [37, 37, 37, 37, 45, 45, 45, 45, 105, 105, 105, 105, 116, 116, 116, 116, 131, 131, 131, 131, 137, 137, 137, 137, 137, 137, 137, 137, 145, 145, 145, 145, 147, 147, 147, 147, 167, 167, 167, 167, 201, 201, 201, 201, 205, 205, 205, 205, 231, 231, 231, 231, 238, 238, 238, 238, 285, 285, 285, 285, 748, 748, 748, 748, "…", 1104, 1104, 1104, 1104, 1397, 1397, 1397, 1397, 1397, 1397, 1397, 1397, 1434, 1434, 1434, 1434, 1477, 1477, 1477, 1477]}}, "density_of_states": {"bin_width_cm-1": 100, "percent_of_modes": [10, 30, 15, 0, 0, 0, 0, 19, 3, 0, 0, 7, 0, 4, 11]}, "mean_frequency_cm-1": 550, "mean_frequency_by_element_cm-1": {"Mn": 160, "N": 947, "O": 483}, "debye_temperature_of_the_mean_frequency_K": 1056, "widest_gap_cm-1": 453, "branch_groups": [{"branches": 60, "range_cm-1": [0, 294], "kinetic_energy_percent": {"O": 71, "Mn": 20}}, {"branches": 16, "range_cm-1": [747, 758], "kinetic_energy_percent": {"O": 94}}, {"branches": 8, "range_cm-1": [798, 801], "kinetic_energy_percent": {"N": 77, "O": 23}}, {"branches": 8, "range_cm-1": [1101, 1109], "kinetic_energy_percent": {"O": 100}}, {"branches": 12, "range_cm-1": [1374, 1442], "kinetic_energy_percent": {"N": 72, "O": 28}}, {"branches": 4, "range_cm-1": [1467, 1481], "kinetic_energy_percent": {"N": 70, "O": 30}}], "zero_point_energy_meV_per_atom": 102.4, "vibrational_free_energy_meV_per_atom": {"50 K": 102, "100 K": 100, "200 K": 88, "298 K": 70, "600 K": -15, "1000 K": -176}, "vibrational_entropy_J_per_K_mol_atoms": {"50 K": 2.3, "100 K": 7.0, "200 K": 14.7, "298 K": 20.4, "600 K": 33.0, "1000 K": 44.2}, "isochoric_heat_capacity_J_per_K_mol_atoms": {"50 K": 4.3, "100 K": 9.2, "200 K": 13.1, "298 K": 15.5, "600 K": 20.5, "1000 K": 22.9}, "isochoric_specific_heat_at_298_K_J_per_g_K": 0.781, "mean_on_site_force_constant_N_per_m": {"Mn": 111, "N": 956, "O": 392}, "rms_displacement_along_one_axis_at_298_K_Å": {"Mn": 0.139, "N": 0.131, "O": 0.161}, "rms_displacement_along_one_axis_at_0_K_Å": {"Mn": 0.054, "N": 0.058, "O": 0.074}}, "ground_state": {"method": "r²SCAN+U", "program": "dft", "energy_above_hull_meV_per_atom": 0, "magnetic_order": "antiferromagnetic"}, "notes_on_the_results": {"notes": ["The optical frequencies at Γ are without the shift of the longitudinal modes, which takes none above the highest.", "The zone's boundary is listed only where a wave doubles the cell. The softest mode there has 62% of its kinetic energy on O, 23% on Mn and 15% on N. O moves furthest.", "The forces are those of its calculated antiferromagnetic order at 0 K.", "The remaining notes are on the crystal's structure and ground state.", "Its volume ends 6% larger than in the measured structure from which it began, which is beyond the usual error."]}, "run_times": {"this_property": ["r²SCAN+U single point, 130 runs (spin-polarised): from 23 s (36 atoms, 32 k-points) to 2.7 min (72 atoms, 16 k-points) on 16 vCPUs, summing to 2.0 h.", "PBEsol+U single point (36 atoms, 3×3×3 k-mesh, spin-polarised): 8 s on 16 vCPUs (AMD EPYC).", "PBEsol+U single point (36 atoms, 5×5×5 k-mesh, spin-polarised): 80 s on 4 vCPUs (Intel Xeon 6975P-C).", "PBEsol+U relaxation (36 atoms, 3×3×3 k-mesh, spin-polarised, 4 steps): 29 s on 4 vCPUs (AMD EPYC 9R14).", "PBEsol+U single point with band energies, 2 runs (36 atoms, 5×5×5 k-mesh, spin-polarised): 43 s (bands at 10 k-points) and 1.9 min (bands at 48 k-points) on 4 vCPUs.", "PBEsol+U DFPT permittivity and Born charges with their ground state (36 atoms, 32 k-points, spin-polarised): 89 s on one H100 GPU.", "phonopy, phonon spectrum and thermal properties from given force constants (36 atoms): 7 s on 4 vCPUs (AMD EPYC).", "phonopy, phonon density of states from given force constants (36 atoms): 3 s on 4 vCPUs (AMD EPYC).", "phonopy, phonon dispersion from given force constants (36 atoms): 2 s on 4 vCPUs (AMD EPYC).", "Together these used 32 vCPU-hours and 89 s of an H100."]}}